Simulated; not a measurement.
{"material": "amorphous SiO₂/largely crystalline HfO₂ with an oxide layer of 75% Sn and 25% Na", "family": "dipole layers between amorphous silica and largely crystalline hafnia", "design": {"dopant": "Na", "codopant": "Sn", "share": 75}, "added_cations_1e14_per_cm2": {"Na": 1.81, "Sn": 5.44}, "method": "Learned potentials made this structure. NEP89 quenched the two films, and PET-MAD relaxed them, and then, with every mass set to 25 u, melted the middle of the stack at 5000 K, held it at 3200 K for 4.5 ps, cooled it to 1400 K in 9 ps and then to 100 K, and relaxed it. r²SCAN at 500 eV (PAW, Γ point, dipole correction) then relaxed it for up to 12 steps, towards 0.12 eV/Å. Atoms tagged 0 stayed where the potentials put them, and those tagged 2 moved as one body. The undoped stacks' and crystalline oxides' values were calculated beforehand in the DFT code, with the same PAW files. A threshold shift is the vacuum step of a blank, which is the same stack with a layer of HfO₂, less this stack's.", "check_against_measurements": "This method missed its check: for six elements, differences between mean shifts were 0.32 V off, where 0.25 was allowed and predicting no change gives 0.44. That supports a large change's direction, and not its size. The other quantities are unchecked. No measured shift was compared for Na. No measured shift was compared for Sn.", "limits": "There is no silicon channel, gate metal or fixed charge, and the layer was put at the interface by hand. The potentials have no explicit long-range electrostatics. PET-MAD's energies favour large dipoles more than r²SCAN's do, so it probably exaggerates differences between layers. The slab's free faces can set its gap. The melt's height is fixed by an assumed volume for each oxide, which the added thickness mostly repeats.", "note": "This is one small glass. Its step scatters from glass to glass by 0.6 to 1.2 V, depending on the layer, so only the mean of many is a prediction. A state's shares are as the DFT code divides it among the atoms, and another division would give other shares.", "zero_of_the_shifts": "The blank only adds HfO₂ to HfO₂, which should shift nothing, yet its vacuum step lies 0.26 ± 0.05 V from that of the stack with no layer, for an unknown cause. So the zero of these shifts is unsure by about that much, and those from the blank were mostly more negative than the measured ones.", "threshold_shift_of_all_cells_V": {"mean": -0.454, "standard_error": 0.077, "cells": 123, "mean_from_the_stack_with_no_layer": -0.196}, "r2SCAN": {"vacuum_step_hafnia_less_silica_eV": -0.321, "slab_gap_eV": 3.112, "highest_filled_state_shares": {"Si": 0.0, "O": 0.96, "Hf": 0.04, "Sn": 0.0, "Na": 0.0}, "lowest_empty_state_shares": {"Si": 0.04, "O": 0.59, "Hf": 0.05, "Sn": 0.32, "Na": 0.0}, "threshold_shift_V": -0.641, "largest_force_left_eV_per_angstrom": 0.094, "dopants": {"Na": {"effective_coordination_number": 5.12, "oxygen_bond_angstrom": 2.518, "share_of_its_oxygens_on_Si": 0.64, "share_of_its_oxygens_on_Hf": 0.45}, "Sn": {"effective_coordination_number": 5.01, "oxygen_bond_angstrom": 2.037, "share_of_its_oxygens_on_Si": 0.33, "share_of_its_oxygens_on_Hf": 0.67}}, "Si_O_Si_bridges": 41, "oxygens_on_one_Si": 14, "O_O_bonds": 0}, "structure_from_the_learned_potentials": {"cell_angstrom": [10.5, 10.5, 29.0], "elements": "Si O Si O O Si Si O Si O O O O Si O Si O O O O Si O Si O O Si Si Si O O O O Si O O Si O O O Si O O O Si O Si O O O O O O O Si Si O O O O O O O Si Si Si O Si O O Si O O Hf Hf Hf Hf Hf O O O Hf Hf O Hf Hf O O O O O O Hf O O O O O O Hf Hf O Hf O O O O O O Hf O O O Hf O Hf O Hf Hf O O O O O Hf O Hf O O O O O Hf Hf O Hf Hf O O O O O O O O O O Sn O O O Sn O O Sn O O Na Sn O Na O Sn Sn O O", "tags": "111100101001000000000101111000010101001010100010101100110001111111110011222122222111221121121212111112121112121222121121221212121221122121112122111111111111111111111", "positions_angstrom": [[7.188, 4.763, 9.084], [6.817, 3.318, 12.303], [9.887, 1.365, 13.57], [2.462, 1.803, 12.098], [0.617, 8.298, 5.72], [5.634, 7.336, 8.4], [5.722, 4.241, 11.528], [6.863, 6.361, 8.85], [5.637, 7.804, 14.71], [8.092, 10.269, 7.796], [0.619, 5.64, 5.855], [4.765, 7.871, 9.646], [3.835, 1.949, 5.229], [0.667, 4.243, 6.685], [4.625, 6.351, 7.574], [8.202, 0.136, 6.201], [4.425, 3.103, 7.471], [7.179, 9.641, 5.389], [0.771, 4.534, 8.284], [8.822, 2.155, 8.43], [4.677, 1.736, 8.309], [5.997, 4.049, 9.908], [8.435, 2.931, 7.063], [2.666, 6.161, 9.809], [5.856, 5.813, 11.892], [6.895, 2.511, 13.715], [2.502, 2.028, 10.484], [1.352, 7.004, 6.315], [7.817, 1.752, 6.078], [5.42, 7.312, 5.228], [9.778, 3.491, 6.363], [10.147, 10.465, 14.288], [3.579, 0.453, 5.872], [10.189, 4.541, 12.156], [2.006, 3.444, 6.253], [3.271, 7.626, 10.285], [9.753, 10.49, 5.721], [1.272, 7.04, 7.949], [3.341, 7.535, 11.884], [5.799, 8.831, 5.794], [2.318, 8.859, 9.799], [2.869, 7.014, 5.767], [5.838, 1.284, 13.589], [7.788, 0.97, 8.844], [6.238, 1.427, 8.633], [0.658, 9.84, 6.217], [8.522, 4.718, 9.992], [2.009, 0.063, 5.662], [10.285, 9.554, 10.216], [0.725, 9.852, 7.826], [8.017, 0.388, 10.309], [8.57, 9.187, 12.183], [3.978, 0.544, 7.45], [3.627, 3.347, 6.075], [8.135, 7.776, 12.895], [1.577, 0.927, 9.707], [5.976, 8.555, 7.387], [4.214, 4.76, 5.476], [7.401, 4.099, 7.586], [2.214, 5.097, 13.584], [8.91, 7.447, 14.245], [3.946, 1.896, 9.744], [9.451, 5.485, 11.102], [1.234, 5.871, 9.104], [9.22, 10.294, 11.227], [4.168, 4.028, 12.047], [1.169, 9.921, 9.395], [8.544, 6.67, 11.75], [4.566, 9.791, 5.311], [4.319, 6.324, 5.971], [9.906, 1.058, 11.965], [0.037, 6.281, 10.129], [6.932, 4.352, 22.24], [9.519, 2.598, 23.339], [4.269, 9.601, 23.332], [4.584, 0.61, 14.921], [9.521, 9.598, 23.336], [8.372, 0.852, 23.764], [5.523, 6.099, 21.756], [2.801, 6.1, 21.951], [1.685, 4.351, 22.243], [1.696, 7.833, 18.351], [7.59, 4.407, 20.166], [1.129, 4.582, 18.218], [9.518, 6.097, 23.338], [5.563, 4.354, 23.715], [5.42, 5.08, 17.426], [3.901, 2.549, 15.739], [0.312, 7.853, 23.705], [7.941, 6.498, 18.056], [7.328, 2.422, 17.842], [1.685, 7.852, 22.235], [2.12, 6.185, 17.22], [8.371, 4.351, 23.767], [1.591, 7.804, 14.798], [0.312, 4.347, 23.713], [2.395, 7.97, 20.167], [2.05, 0.912, 20.133], [1.0, 9.55, 15.467], [4.299, 8.768, 20.045], [4.085, 7.851, 18.217], [6.934, 7.846, 22.237], [0.289, 6.39, 18.927], [2.798, 2.603, 21.955], [5.792, 0.871, 16.46], [6.553, 3.416, 15.01], [7.604, 9.779, 18.183], [0.274, 2.593, 21.757], [3.234, 2.485, 19.699], [8.053, 6.097, 21.945], [4.843, 2.497, 18.58], [5.52, 2.609, 21.756], [6.936, 0.851, 22.237], [2.798, 9.602, 21.944], [8.812, 9.705, 19.757], [5.561, 0.853, 23.704], [8.782, 7.238, 16.219], [6.155, 0.694, 18.415], [8.372, 7.844, 23.764], [10.078, 5.809, 16.117], [8.048, 2.603, 21.95], [3.122, 7.855, 23.762], [2.009, 2.437, 18.057], [4.269, 2.603, 23.341], [0.137, 9.246, 19.022], [1.683, 0.851, 22.237], [9.941, 8.746, 16.515], [3.122, 0.85, 23.763], [2.236, 4.226, 19.911], [0.271, 9.602, 21.751], [5.563, 7.852, 23.708], [0.937, 0.532, 18.462], [5.616, 3.271, 16.774], [3.121, 4.354, 23.772], [4.27, 6.102, 23.341], [8.963, 5.994, 19.751], [5.521, 9.597, 21.748], [8.696, 7.839, 20.343], [0.396, 1.049, 16.564], [9.838, 4.044, 18.933], [0.278, 6.096, 21.758], [6.569, 7.537, 16.074], [0.312, 0.846, 23.711], [8.045, 9.598, 21.955], [6.588, 7.939, 13.383], [4.493, 0.029, 19.281], [8.428, 2.703, 19.518], [2.507, 0.46, 14.935], [9.705, 1.145, 19.325], [1.79, 3.513, 10.432], [4.038, 5.931, 12.802], [1.99, 9.575, 17.34], [8.412, 1.916, 13.973], [1.452, 3.575, 12.418], [0.564, 2.482, 13.964], [7.298, 0.949, 20.161], [9.031, 7.904, 9.108], [1.397, 5.923, 15.307], [6.056, 7.812, 19.843], [8.54, 0.423, 16.186], [4.821, 9.169, 14.892], [5.879, 6.896, 17.996], [1.877, 2.203, 15.785], [4.608, 6.549, 14.571], [1.387, 4.055, 16.169]]}, "structure_after_r2SCAN": {"cell_angstrom": [10.5, 10.5, 29.0], "elements": "Si O Si O O Si Si O Si O O O O Si O Si O O O O Si O Si O O Si Si Si O O O O Si O O Si O O O Si O O O Si O Si O O O O O O O Si Si O O O O O O O Si Si Si O Si O O Si O O Hf Hf Hf Hf Hf O O O Hf Hf O Hf Hf O O O O O O Hf O O O O O O Hf Hf O Hf O O O O O O Hf O O O Hf O Hf O Hf Hf O O O O O Hf O Hf O O O O O Hf Hf O Hf Hf O O O O O O O O O O Sn O O O Sn O O Sn O O Na Sn O Na O Sn Sn O O", "tags": "111100101001000000000101111000010101001010100010101100110001111111110011222122222111221121121212111112121112121222121121221212121221122121112122111111111111111111111", "positions_angstrom": [[7.215, 4.766, 9.085], [7.002, 3.35, 12.312], [10.023, 1.271, 13.592], [2.511, 1.762, 12.087], [0.617, 8.298, 5.72], [5.634, 7.336, 8.4], [5.845, 4.206, 11.541], [6.863, 6.361, 8.85], [5.762, 7.718, 14.695], [8.092, 10.269, 7.796], [0.619, 5.64, 5.855], [4.779, 7.89, 9.643], [3.835, 1.949, 5.229], [0.667, 4.243, 6.685], [4.625, 6.351, 7.574], [8.202, 0.136, 6.201], [4.425, 3.103, 7.471], [7.179, 9.641, 5.389], [0.771, 4.534, 8.284], [8.822, 2.155, 8.43], [4.677, 1.736, 8.309], [6.079, 3.987, 9.918], [8.435, 2.931, 7.063], [2.716, 6.148, 9.767], [5.914, 5.804, 11.802], [7.052, 2.481, 13.693], [2.538, 2.0, 10.479], [1.352, 7.004, 6.315], [7.817, 1.752, 6.078], [5.42, 7.312, 5.228], [9.778, 3.491, 6.363], [10.3, 10.368, 14.305], [3.579, 0.453, 5.872], [10.224, 4.418, 12.137], [2.006, 3.444, 6.253], [3.291, 7.611, 10.278], [9.753, 10.49, 5.721], [1.272, 7.04, 7.949], [3.381, 7.481, 11.873], [5.799, 8.831, 5.794], [2.32, 8.839, 9.813], [2.869, 7.014, 5.767], [5.982, 1.272, 13.518], [7.788, 0.97, 8.844], [6.238, 1.427, 8.633], [0.658, 9.84, 6.217], [8.563, 4.781, 9.978], [2.009, 0.063, 5.662], [10.298, 9.548, 10.195], [0.725, 9.852, 7.826], [8.053, 0.444, 10.321], [8.56, 9.171, 12.078], [3.978, 0.544, 7.45], [3.627, 3.347, 6.075], [8.247, 7.805, 12.921], [1.604, 0.912, 9.694], [5.976, 8.555, 7.387], [4.214, 4.76, 5.476], [7.401, 4.099, 7.586], [2.295, 5.042, 13.512], [9.054, 7.745, 14.285], [3.977, 1.87, 9.751], [9.526, 5.435, 11.132], [1.265, 5.868, 9.097], [9.258, 10.311, 11.202], [4.328, 3.948, 12.119], [1.184, 9.907, 9.382], [8.689, 6.631, 11.853], [4.566, 9.791, 5.311], [4.319, 6.324, 5.971], [10.009, 1.003, 11.98], [0.12, 6.248, 10.187], [7.099, 4.201, 22.156], [9.687, 2.448, 23.254], [4.436, 9.45, 23.247], [4.746, 0.553, 14.851], [9.689, 9.448, 23.252], [8.54, 0.701, 23.68], [5.69, 5.949, 21.671], [2.968, 5.95, 21.867], [1.853, 4.201, 22.158], [1.699, 7.784, 18.24], [7.755, 4.261, 20.075], [1.33, 4.471, 18.208], [9.686, 5.947, 23.254], [5.73, 4.204, 23.631], [5.578, 4.987, 17.418], [4.057, 2.476, 15.688], [0.48, 7.703, 23.62], [8.126, 6.363, 17.975], [7.521, 2.286, 17.757], [1.853, 7.701, 22.15], [2.205, 6.13, 17.131], [8.538, 4.201, 23.682], [1.824, 7.714, 14.667], [0.479, 4.196, 23.628], [2.51, 7.844, 20.039], [2.238, 0.781, 20.06], [1.218, 9.428, 15.408], [4.43, 8.634, 19.948], [4.302, 7.771, 18.122], [7.102, 7.696, 22.152], [0.417, 6.237, 18.848], [2.966, 2.453, 21.87], [5.955, 0.814, 16.376], [6.729, 3.369, 14.996], [7.801, 9.656, 18.054], [0.441, 2.443, 21.672], [3.443, 2.338, 19.655], [8.22, 5.947, 21.86], [5.053, 2.368, 18.531], [5.687, 2.459, 21.671], [7.103, 0.701, 22.152], [2.966, 9.452, 21.859], [8.938, 9.582, 19.688], [5.729, 0.702, 23.619], [8.982, 7.125, 16.174], [6.313, 0.554, 18.324], [8.54, 7.694, 23.68], [10.082, 5.636, 15.696], [8.215, 2.452, 21.866], [3.289, 7.704, 23.677], [2.232, 2.321, 17.996], [4.436, 2.452, 23.257], [0.266, 9.194, 18.974], [1.85, 0.7, 22.153], [10.488, 8.277, 16.619], [3.289, 0.699, 23.678], [2.436, 4.085, 19.866], [0.438, 9.452, 21.667], [5.73, 7.701, 23.623], [1.093, 0.457, 18.416], [5.769, 3.19, 16.742], [3.289, 4.204, 23.688], [4.438, 5.951, 23.256], [9.123, 5.856, 19.704], [5.689, 9.446, 21.664], [8.872, 7.705, 20.247], [0.525, 0.99, 16.538], [10.038, 3.886, 18.867], [0.445, 5.946, 21.673], [6.727, 7.422, 16.018], [0.48, 0.696, 23.626], [8.212, 9.448, 21.87], [6.692, 7.824, 13.353], [4.671, -0.087, 19.23], [8.594, 2.572, 19.44], [2.662, 0.386, 14.898], [9.858, 1.034, 19.3], [1.861, 3.499, 10.441], [4.123, 5.886, 12.767], [2.181, 9.546, 17.293], [8.546, 1.831, 13.98], [1.498, 3.513, 12.423], [0.677, 2.404, 13.971], [7.446, 0.797, 20.067], [8.887, 7.802, 9.489], [1.499, 5.854, 15.245], [6.233, 7.706, 19.794], [8.662, 0.787, 16.213], [4.987, 9.11, 14.852], [6.073, 6.809, 17.943], [2.042, 2.12, 15.789], [4.721, 6.475, 14.533], [1.541, 3.979, 16.151]]}, "run_times": ["melt and quench of 2 cells with the learned potential PET-MAD, 64 runs (165 atoms): 2,116 to 9,102 s each on 4 vCPUs (AMD EPYC, Intel Xeon).", "r²SCAN relaxation, 128 runs (165 atoms): 138 to 1,027 s each on 16 vCPUs (AMD EPYC, Intel Xeon).", "HSE06 single point, 4 runs (165 atoms): 750 to 912 s each on 16 vCPUs (Intel Xeon)."]}